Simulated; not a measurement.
{"formula": "SrSnO3", "space_group": "Pnma", "property": "vacancy", "of": {"defect": "Sn vacancy", "charge": 0}, "method": {"name": "r²SCAN supercell, relaxed in a fixed cell", "program": "dft", "known_error": "In 25 pure metals the vacancy's energy was 0.3 eV from the measured one on average and up to 1.1 eV off, and five vacancies other than O's in compounds with a gap were 0.2 to 1.1 eV too low; no alloy or metallic compound was checked, and of magnetic compounds only two oxides, whose O vacancies were 0.3 and 0.9 eV too high."}, "notes": ["It is in a supercell of 80 atoms that repeats every 11.4 Å.", "In the compound the chemical potential of Sn is at most its element's, and wherever it is lower, the vacancy costs less by as much.", "Only the neutral defect was calculated, though in a crystal with a gap a charged one may cost less.", "The values leave out spin–orbit coupling.", "The remaining notes are on the crystal's structure and ground state.", "The gap in r²SCAN is typically 20 to 30% too narrow, by our tests."], "caution": "Some of these results are doubtful; see the notes after them.", "structure": {"cell": {"a": 5.73, "b": 8.087, "c": 5.721}, "sites": [["Sr", "4c", 0.0268, 0.25, 0.4944], ["Sn", "4a", 0, 0, 0], ["O", "4c", 0.4865, 0.25, 0.5673], ["O", "8d", 0.2178, 0.5354, 0.7174]], "relaxed_in": "r²SCAN", "starting_structure": "a measured one from the Crystallography Open Database"}, "values": {"formation_energy_with_its_atom_put_in_its_element_eV": 10.75, "element_as": "grey Sn (space group Fd-3m)", "change_of_net_moment_muB": 0.0}, "ground_state": {"method": "r²SCAN", "program": "dft", "energy_above_hull_meV_per_atom": 0, "magnetic_order": "none"}, "notes_on_the_results": {"notes": ["With no atom moved, it would take 14.23 eV in a run without spin, and perhaps far less with spin.", "Relaxing moves the nearest atoms: 6 O by between 0.76 Å inwards and 0.19 Å outwards. That counts only the distance from the site, and the whole move is up to 1.78 Å. The distances that shorten by 0.4 Å or more, to under 3.6 Å, are 1 Sr–Sr from 4.00 to 3.60 Å, 1 O–Sr from 3.22 to 2.79 Å, 2 O–O from 2.93 to 1.46 Å, 1 O–Sr from 4.72 to 3.08 Å, 1 O–Sr from 4.82 to 3.59 Å, 1 O–Sn from 4.30 to 3.27 Å and 4 more, which may include new bonds.", "The crystal's gap in r²SCAN is 2.62 eV, and the vacancy leaves 6.0 electrons in it, about 0.5 eV above the valence band. Further filled levels lie up to about 0.2 eV above the valence band.", "A learned potential (PET-OMat) gave DFT its first guess. It also pushed the atoms around this vacancy to look for other minima, and the lowest that it reached in that way led DFT to a higher form. Six further starting structures for DFT had a new bond or two between the vacancy's anions. One of those gave the lowest form. Also relaxed: the same site from a pushed guess, 0.03 eV higher (its largest move is O's 1.78 Å, its shortest new contact is O–O at 1.44 Å and its highest filled level lies about 0.5 eV above the valence band); the same site from a starting structure with bonded anions, 0.11 eV higher (its largest move is O's 1.76 Å, its shortest new contact is O–O at 1.45 Å and its highest filled level lies about 0.6 eV above the valence band); the same site from a starting structure with bonded anions, 0.20 eV higher (its largest move is O's 1.68 Å, its shortest new contact is O–O at 1.44 Å and its highest filled level lies about 0.6 eV above the valence band); the same site from its first guess, 1.20 eV higher; the same site from a starting structure with bonded anions, 1.25 eV higher."]}, "run_times": {"this_property": ["The learned potential PET-OMat, relaxations of a supercell with a vacancy (79 atoms, 1 defect position): 1.9 min on 16 vCPUs (AMD EPYC).", "r²SCAN relaxation in a fixed cell, 10 runs (8 k-points): from 34 s (79 atoms, 5 steps) to 2.5 min (79 atoms, 15 steps) on 16 vCPUs (AMD EPYC), summing to 14 min.", "r²SCAN single point, 21 runs (79 atoms): from 22 s (8 k-points) to 66 s (8 k-points, spin-polarised) on 16 vCPUs, summing to 18 min.", "r²SCAN single point, 2 runs (20 atoms): 12 s (32 k-points) and 15 s (64 k-points) on 4 vCPUs (AMD EPYC).", "Together these used 9.1 vCPU-hours.", "Its runs, timed or not, include those on the perfect crystal, but not any shared ones behind its element's energy."]}}